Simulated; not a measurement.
{"formula": "Sc6RhSe2", "space_group": "P-62m", "property": "Bader charges", "method": {"name": "r²SCAN, with Bader's analysis of the density", "program": "our DFT code", "known_error": "In our tests on over 100 crystals, our DFT code's and VASP's mean charges of an element differed by 0.01 e in the median, and by about 0.3 e at most, in perchlorates, where our DFT code's match a calculation with all the electrons."}, "notes": ["Sites are numbered by element in the order of the structure's list, and are given only where an element's atoms differ by 0.05 e or more.", "A Bader charge is not an oxidation state: in a salt it's usually smaller, and in an alloy it also counts how the atoms share the space.", "Our own script averages the atoms' charges, and gives any maximum of the density on a bond between two like atoms of a non-metal or metalloid to those atoms.", "Electrons between the atoms, as in an electride, count as an atom's unless the density has a maximum there."], "caution": "The crystal's structure or ground state is in some doubt; see the notes after the results.", "values": {"mean_charges_e": {"Sc": 1.19, "Rh": -3.53, "Se": -1.81}, "charges_of_unlike_sites_e": {"Sc1": 1.14, "Sc2": 1.24}, "mean_basin_volumes_Å3": {"Sc": 14.0, "Rh": 36.4, "Se": 29.8}}, "structure": {"cell": {"a": 7.489, "c": 3.706}, "sites": [["Sc", "3f", 0.4001, 0, 0], ["Sc", "3g", 0.7494, 0, 0.5], ["Rh", "1a", 0, 0, 0], ["Se", "2d", "1/3", "2/3", 0.5]], "relaxed_in": "r²SCAN", "starting_structure": "a calculated one from the Alexandria database"}, "ground_state": {"method": "r²SCAN", "program": "our DFT code", "energy_above_hull_meV_per_atom": 83, "magnetic_order": "ferromagnetic", "kind_of_order_is_decided_in_this_method": false}, "notes_on_the_results": {"notes": ["The remaining notes are on the crystal's structure and ground state.", "The magnetic order is undecided, since the lowest states are too close to rank with confidence. DFT often gives a metal weak moments that the real one lacks, so this one's may not be real."]}, "run_times": {"this_property": ["Our DFT code, r²SCAN single point with Bader charges (9 atoms, 637 k-points, spin-polarised): 2.0 min on 4 vCPUs (AMD EPYC)."]}}